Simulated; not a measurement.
{"formula": "La3Cu11", "space_group": "Immm", "property": "electric field gradients and quadrupole couplings", "method": {"name": "r²SCAN", "program": "dft", "known_error": "In our tests on 74 crystals, 83 quadrupole couplings of various elements lay typically 10% from the measured ones, and within 25% four times in five, though small ones can be far off."}, "notes": ["The gradients are for atoms at rest. Vzz is the tensor's principal value of largest size. A coupling is the size of eQVzz/h, for the isotope's tabulated quadrupole moment Q (Stone, IAEA, INDC(NDS)-0833, 2021). A site's number counts its element's sites in the structure's order."], "caution": "Some of these results are doubtful; see the notes after them.", "values": {"sites": {"La1": {"Vzz_1e21_V_per_m2": 5.44, "asymmetry": 0.56, "isotope": "139La", "quadrupole_coupling_size_MHz": 27.1, "highest_NQR_line_MHz": 5.61}, "La2": {"Vzz_1e21_V_per_m2": 5.98, "asymmetry": 0.01, "isotope": "139La", "quadrupole_coupling_size_MHz": 29.8, "highest_NQR_line_MHz": 6.38}, "Cu1": {"Vzz_1e21_V_per_m2": -4.01, "asymmetry": 0.11, "Vzz_axis": "along b", "isotope": "63Cu", "quadrupole_coupling_size_MHz": 21.4, "highest_NQR_line_MHz": 10.7}, "Cu2": {"Vzz_1e21_V_per_m2": 3.81, "asymmetry": 0.3, "Vzz_axis": "along b", "isotope": "63Cu", "quadrupole_coupling_size_MHz": 20.3, "highest_NQR_line_MHz": 10.3}, "Cu3": {"Vzz_1e21_V_per_m2": 6.54, "asymmetry": 0.04, "Vzz_axis": "at 59° to its shortest bond (to Cu)", "isotope": "63Cu", "quadrupole_coupling_size_MHz": 34.8, "highest_NQR_line_MHz": 17.4}, "Cu4": {"Vzz_1e21_V_per_m2": -0.79, "asymmetry": 0.27, "Vzz_axis": "towards a neighbouring Cu", "isotope": "63Cu", "quadrupole_coupling_size_MHz": 4.23, "highest_NQR_line_MHz": 2.14}}}, "structure": {"cell": {"a": 4.224, "b": 9.03, "c": 12.359}, "sites": [["La", "2a", 0, 0, 0], ["La", "4i", 0, 0, 0.3063], ["Cu", "2d", 0.5, 0, 0.5], ["Cu", "4h", 0, 0.2144, 0.5], ["Cu", "8l", 0, 0.2802, 0.1136], ["Cu", "8l", 0, 0.3441, 0.3212]], "relaxed_in": "r²SCAN", "starting_structure": "a calculated one from the Alexandria database"}, "ground_state": {"method": "r²SCAN", "program": "dft", "energy_above_hull_meV_per_atom": 22, "magnetic_order": "none"}, "notes_on_the_results": {"notes": ["At Cu4, a coarser mesh of k-points changes the gradient by 5%.", "By Löwdin's projections, Cu1's d orbitals hold 9.77 electrons, and dxy + dx²−y² − (dxz + dyz)/2 − dz² is 0.00, with z along the axis of Vzz; Cu2's d orbitals hold 9.76 electrons, and dxy + dx²−y² − (dxz + dyz)/2 − dz² is −0.01, with z along the axis of Vzz; Cu3's d orbitals hold 9.74 electrons, and dxy + dx²−y² − (dxz + dyz)/2 − dz² is +0.02, with z along the axis of Vzz. These counts move charge from anions to cations, so they compare only between sites with like neighbours, and to about 0.03 electron. A positive imbalance makes Vzz more positive, but uneven p orbitals, which aren't counted, often outweigh it.", "At La1 and La2, a coarser mesh of k-points may change the gradient by up to a quarter, or by 0.04 × 10²¹ V/m² where it is small."]}, "run_times": {"this_property": ["r²SCAN single point with electric field gradients, 2 runs (14 atoms): 23 s (400 k-points) and 33 s (864 k-points) on 16 vCPUs (AMD EPYC).", "r²SCAN single point (14 atoms, 400 k-points): 26 s on 16 vCPUs (AMD EPYC).", "Together these used 22 vCPU-minutes."]}}